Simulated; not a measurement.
{"material": "amorphous Si₈₇B₁₃ oxide", "nominal_atomic_percent": {"B": 4.43, "O": 65.93, "Si": 29.64}, "how_its_cells_were_made": "The learned potential PET-MAD-S 1.6 cooled 6 melts of about 99 atoms (starting temperature 4400 to 4500 K) at 120 K/ps, with its pressure corrected to DFT's, to 45% of their starting temperature, and then to 300 K in a few ps. VASP, in r²SCAN+rVV10 without spin, then relaxed each glass's atoms and volume at 0 K. Springs kept the hot anions from pairing. So fast a quench leaves more disorder than a real glass has, and the composition may really crystallise or unmix.", "caution": "Some of these results are doubtful; see the notes after them.", "cells": 6, "density": {"method": "The volume that VASP's r²SCAN+rVV10 gave after the learned potential's quench.", "known_error": "It was 4% from the measured density (root mean square) in 45 oxide glasses and dense films.", "caution": "Some of these results are doubtful; see the notes after them.", "g_per_cm3": 2.15, "notes_on_the_results": {"caution": ["In cells 1 and 5, 9.7 to 11% of the volume lies over 2.2 Å from any atom, where another cell of this glass has 3%. Such holes can put the density, the conductivity and the dielectric constants far under a dense film's."]}}, "thermal_conductivity": {"method": "Calculated by the harmonic theory of Allen and Feldman, in r²SCAN+rVV10 without spin, by our plane-wave PAW DFT code. That relaxed each cell's atoms again at its volume, to 0.003 eV/Å, and found its force constants by perturbation theory, at 500 eV and Γ. They were interpolated to 4×4×4 wavevectors, with the long-ranged forces of the Born charges. A mode's diffusivity sums its couplings to the others by the heat flux, and we gave that sum's delta function a Gaussian's standard deviation of 1.5 to 1.6 meV, which is four spacings of the lower half of the modes. The modes have Bose–Einstein statistics, and the structure is frozen at every temperature. Anharmonicity, the long free paths of sound waves, any electrons' heat and a film's interfaces are left out.", "known_error": "It usually reads low, and it failed its check on films. For about 55 bulk oxide glasses at room temperature, it gave a median 0.8 of the measured value, and 0.65 to 1.1 for eight in ten. About a quarter of those were measured as diffusivities, which we multiplied by our own heat capacities. For 19 oxide and nitride films the median was 0.8 too, but that range was 0.5 to 1.6, and it predicted the changes between one laboratory's films no better than assuming none. In–Zn and In–Ga–Zn oxides read 0.45 to 0.75, and no oxide of Hf or Zr could be checked. Other temperatures are nearly unchecked, and the cold values can be much lower still, as Si₃N₄'s was at 100 K.", "numerical_tests": "In tests on three to fourteen oxide cells each, other k-points, a higher cutoff or HSE06 moved the value at 300 K by under 2%. Twice the atoms moved Al₂O₃'s by 2%, and SiO₂'s by −1 ± 8%. VASP's force constants, with our own sum, agreed within 3% in two cells.", "at_300_k_w_per_m_k": 0.872, "its_standard_error_over_the_cells": 0.02, "by_cell_at_300_k_w_per_m_k": {"1": 0.788, "2": 0.878, "3": 0.847, "4": 0.88, "5": 0.91, "6": 0.929}, "thermal_diffusivity_at_300_k_mm2_per_s": 0.544, "by_temperature_w_per_m_k": {"100 K": 0.435, "150 K": 0.602, "200 K": 0.72, "250 K": 0.806, "300 K": 0.872, "400 K": 0.963, "500 K": 1.02, "600 K": 1.06}}, "minimum_thermal_conductivity": {"method": "Cahill and Pohl's formula, for comparison, with the speeds of sound from Voigt's averages of VASP's r²SCAN+rVV10 elastic constants. For those a learned potential proposed how the ions follow a strain.", "known_error": "For about 75 oxides and nitrides, the value at 300 K was a median 1.0 times the measured one, and 0.7 to 1.6 for eight in ten. Such cells' Young's moduli average about a fifth under the measured ones, so the speeds are probably a tenth low.", "longitudinal_and_transverse_speeds_km_per_s": [5.69, 3.41], "at_300_k_w_per_m_k": 1.0, "at_high_temperature_w_per_m_k": 1.1}, "thermodynamics": {"method": "Our harmonic sums over the same r²SCAN+rVV10 modes of our DFT code, at constant volume.", "known_error": "They weren't checked against measurements. They leave out anharmonicity, expansion, the glass transition and the configurational entropy.", "heat_capacity_j_per_g_k": {"100 K": 0.265, "150 K": 0.414, "200 K": 0.542, "250 K": 0.651, "300 K": 0.745, "400 K": 0.89, "500 K": 0.991, "600 K": 1.06}, "vibrational_entropy_at_300_k_j_per_k_and_mole_of_atoms": 13.8, "zero_point_energy_mev_per_atom": 108.0}, "vibrations": {"method": "Our sums over the same harmonic r²SCAN+rVV10 modes and Allen–Feldman diffusivities of our DFT code, with the cells pooled. A participation ratio is 1 where all atoms share a mode's energy equally.", "known_error": "They weren't checked against measurements. In four cells of various glasses, VASP's wavenumbers agreed within about 5 cm⁻¹ (root mean square). So small a cell describes the lowest band poorly, and overstates a localised mode's participation ratio.", "columns": ["per cent of the modes", "their mean diffusivity in mm²/s", "per cent of the conductivity at 300 K", "their mean participation ratio at Γ", "per cent of the infrared intensity at Γ, by the Born charges of every cell"], "by_wavenumber_per_cm": {"0 to 100": [6.4, 0.936, 18.8, 0.46, 0.0], "100 to 200": [10.8, 0.823, 27.0, 0.5, 0.1], "200 to 300": [10.9, 0.641, 19.7, 0.48, 0.5], "300 to 400": [12.6, 0.474, 15.1, 0.48, 3.0], "400 to 500": [11.7, 0.327, 8.5, 0.45, 9.5], "500 to 600": [5.2, 0.254, 2.4, 0.37, 2.5], "600 to 700": [5.5, 0.37, 3.0, 0.34, 2.3], "700 to 800": [5.8, 0.352, 2.4, 0.32, 3.1], "800 to 900": [7.4, 0.166, 1.2, 0.23, 6.3], "900 to 1000": [3.6, 0.047, 0.1, 0.09, 8.1], "1000 to 1100": [7.9, 0.163, 0.7, 0.18, 39.6], "1100 to 1200": [7.3, 0.259, 0.7, 0.22, 12.1], "1200 to 1300": [2.4, 0.196, 0.1, 0.12, 3.5], "1300 to 1400": [1.6, 0.152, 0.1, 0.05, 6.3], "1400 to 1500": [0.7, 0.129, 0.0, 0.04, 2.3], "1500 to 1600": [0.1, 0.1, 0.0, 0.02, 0.3], "2000 to 2100": [0.1, 0.009, 0.0, 0.02, 0.4]}}, "dielectric_response": {"method": "Perturbation theory in r²SCAN+rVV10 by our DFT code, on a shifted 2×2×2 mesh, with the ions' part from the harmonic modes at Γ. One soft mode can dominate that part in a cell, so these are medians over every cell.", "known_error": "These weren't themselves checked against measurements. In 356 oxide cells both constants were a median 2% above those of a method in VASP, whose static constant erred by about 25% against measured oxides. That one was 1.6 to 1.8 times too high for five of nine films with much La or Zr, and only 0.4 to 0.6 of the four highest measured constants, those of Nb₂O₅, SrTa₂O₆, LaLuO₃ and a bismuth borate.", "electronic_dielectric_constant": 2.1, "static_dielectric_constant": 3.67, "mean_born_charges_e": {"B": 2.18, "O": -1.59, "Si": 3.21}}, "notes_on_the_results": {"caution": ["In these cells, as last relaxed in r²SCAN+rVV10 by our DFT code, boron has only two neighbours within 2 Å at 2 of 26 sites. The learned potential's fast quench often leaves such atoms, which a real glass needn't have. In r²SCAN+rVV10, cells with them typically have a harmonic mode at 1,800 to 2,100 cm⁻¹, which cells without them lack."]}, "run_times": ["r²SCAN+rVV10 relaxation, perturbation theory with a field and Allen–Feldman sums in our DFT code, 6 runs (97 to 102 atoms): 381 to 829 s each on 16 vCPUs (AMD EPYC)."]}